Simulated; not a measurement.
{"formula": "Ti2TaMo", "space_group": "Immm", "property": "relaxed structure and formation energy", "method": {"name": "r²SCAN", "program": "dft", "known_error": "On alloys and other crystals with few anions or none in our tests, it missed measured formation enthalpies by 0.05 eV per atom and volumes by 1.5% on average. Its competing phases and elements may have used any of our builds. Put on one zero, their energies agreed within 0.13 meV per atom in nine of ten, but about one magnetic run in fifty ended in another state."}, "notes": ["A learned potential took the relaxation's first steps, and DFT finished it. No distortion of lower symmetry was looked for, except any that an order of spins or orbitals brings, so the crystal may be unstable against one.", "The values with spin–orbit coupling rest on a further run, with no atom moved. All the others leave it out.", "The hull is built from a list of measured and predicted phases of these elements, in the same method. Most of those were relaxed by a learned potential and then loosely by DFT, which in a few left the potential's cell as it was.", "In our tests the cohesive energies of 22 transition metals missed by 0.4 eV per atom on average, and a compound carries its elements' errors in proportion.", "The states at the Fermi level are averaged over about 0.1 eV.", "The formation energy is relative to ω-Ti (lower in r²SCAN than its usual form), bcc Ta and bcc Mo.", "Our list of phases has no other structure of this formula, so none was compared."], "structure": {"cell": {"a": 3.202, "b": 4.581, "c": 9.137}, "sites": [["Ti", "4i", 0, 0, 0.271], ["Ta", "2b", 0, 0.5, 0.5], ["Mo", "2d", 0.5, 0, 0.5]], "relaxed_in": "r²SCAN", "before_relaxation": {"source": "a calculated one from the Alexandria database", "space_group": "Immm", "cell": {"a": 3.212, "b": 4.592, "c": 9.145}, "sites": [["Ti", "4i", 0, 0, 0.2692], ["Ta", "2b", 0, 0.5, 0.5], ["Mo", "2d", 0.5, 0, 0.5]]}}, "values": {"formation_energy_eV_per_atom": -0.081, "energy_above_hull_meV_per_atom": 18, "cohesive_energy_eV_per_atom": 5.82, "band_gap_eV": 0.0, "states_at_fermi_level_per_eV_per_atom": 1.1, "unenhanced_sommerfeld_coefficient_mJ_per_K2_per_mol_of_atoms": 2.6, "density_g_per_cm3": 9.23, "volume_Å3_per_atom": 16.75, "magnetic_order": "none", "formation_energy_with_spin_orbit_eV_per_atom": -0.086, "band_gap_with_spin_orbit_eV": 0.0, "states_at_fermi_level_with_spin_orbit_per_eV_per_atom": 1.04, "dimensions_of_bonding": 3, "is_polar": false, "nearest_neighbours_Å": {"Ti–Mo": 2.63, "Ta–Mo": 2.79}, "neighbours": {"Ti": "4 Mo (2 at 2.63 and 2 at 3.37 Å), 6 Ti (4 at 2.82 and 2 at 3.20 Å) and 4 Ta (2 at 2.95 and 2 at 3.10 Å)", "Ta": "4 Mo at 2.79 Å, 8 Ti (4 at 2.95 and 4 at 3.10 Å) and 2 Ta at 3.20 Å", "Mo": "8 Ti (4 at 2.63 and 4 at 3.37 Å), 4 Ta at 2.79 Å and 2 Mo at 3.20 Å"}, "lowest_mixture_of_other_formulas": [{"formula": "TaMo", "space_group": "Pm-3m", "share_of_atoms": 0.5, "formation_energy_eV_per_atom": -0.199, "structure_is_from": "OQMD"}, {"formula": "Ti", "share_of_atoms": 0.5}], "energy_above_that_mixture_meV_per_atom": 18}, "notes_on_the_results": {"notes": ["The relaxed crystal is itself among the listed phases, one from Alexandria.", "No lower state came from starting with parallel or opposed spins."]}, "run_times": {"relaxation_and_ground_state": ["The learned potential PET-MAD, first guess at the structure, which DFT may not use (4 atoms): 10 s on 4 vCPUs (AMD EPYC).", "r²SCAN single point, 17 runs: from 4 s (4 atoms, 128 k-points, spin-polarised) to 25 s (8 atoms, 256 k-points, spin-polarised, light settings) on 4 vCPUs (AMD EPYC), summing to 3.2 min.", "r²SCAN relaxation (4 atoms, 512 k-points, 7 steps): 9 s on 4 vCPUs (AMD EPYC).", "r²SCAN relaxation (4 atoms, 3,456 k-points, 7 steps): 19 s on 16 vCPUs (AMD EPYC).", "r²SCAN single point with band energies (4 atoms, 648 k-points, bands at 478 k-points): 11 s on 4 vCPUs (AMD EPYC).", "r²SCAN single point with density of states (4 atoms, 3,087 k-points): 9 s on 16 vCPUs (AMD EPYC).", "r²SCAN+SOC single point with density of states (4 atoms, 3,087 k-points): 37 s on 16 vCPUs (AMD EPYC).", "Together these used 32 vCPU-minutes."]}}